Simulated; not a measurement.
{"formula": "La4P3", "space_group": "I-43d", "property": "relaxed structure and formation energy", "method": {"name": "r²SCAN+rVV10", "program": "dft"}, "notes": ["A learned potential took the relaxation's first steps, and DFT finished it. No distortion of lower symmetry was looked for, except any that an order of spins or orbitals brings, so the crystal may be unstable against one.", "The hull is built from a list of measured and predicted phases of these elements, in the same method. Most of those were relaxed by a learned potential and then loosely by DFT, which in a few left the potential's cell as it was.", "The states at the Fermi level are averaged over about 0.1 eV.", "The formation energy is relative to double hcp La and black P (measured enthalpies usually start from red P or else from white P, which lies higher).", "Our list of phases has no other structure of this formula, so none was compared."], "structure": {"cell": {"a": 8.982}, "sites": [["La", "16c", 0.067, 0.067, 0.067], ["P", "12a", 0.375, 0, 0.25]], "relaxed_in": "r²SCAN+rVV10", "before_relaxation": {"source": "a calculated one, made by putting other elements into a structure from the Materials Project or the Crystallography Open Database and relaxing it with the learned potential PET-OMat", "space_group": "I-43d", "cell": {"a": 9.002}, "sites": [["La", "16c", 0.0664, 0.0664, 0.0664], ["P", "12a", 0.375, 0, 0.25]]}}, "values": {"formation_energy_eV_per_atom": -1.552, "energy_above_hull_meV_per_atom": 16, "cohesive_energy_eV_per_atom": 5.49, "band_gap_eV": 0.0, "states_at_fermi_level_per_eV_per_atom": 1.02, "unenhanced_sommerfeld_coefficient_mJ_per_K2_per_mol_of_atoms": 2.4, "density_g_per_cm3": 5.94, "volume_Å3_per_atom": 25.88, "magnetic_order": "none", "dimensions_of_bonding": 3, "is_polar": false, "nearest_neighbours_Å": {"La–P": 2.96}, "neighbours": {"La": "6 P (3 at 2.96 and 3 at 3.27 Å) and 5 La (3 at 3.50 and 2 at 3.89 Å) [LaP₆ octahedron, uneven bonds, angles 80 to 107°]", "P": "8 La (4 at 2.96 and 4 at 3.27 Å)"}, "lowest_mixture_of_other_formulas": [{"formula": "La6P5", "space_group": "C2/m", "share_of_atoms": 0.943, "formation_energy_eV_per_atom": -1.663, "structure_is_from": "Alexandria"}, {"formula": "La", "share_of_atoms": 0.057}], "energy_above_that_mixture_meV_per_atom": 16}, "notes_on_the_results": {"notes": ["Through its 6 P, La shares faces with 5 La, edges with 6 La, and corners with 15 La (La–P–La 132 to 160°).", "The relaxed crystal is itself among the listed phases, one built by analogy.", "No lower state came from starting with parallel or opposed spins. The first, coarse run had moments, which died in the relaxation."], "on_the_method": {"known_error": "On compounds with a large volume per atom in our tests, it missed measured formation enthalpies by 0.06 eV per atom and volumes by 1.7% on average. Its competing phases and elements may have used any of our builds. Put on one zero, their energies agreed within 0.13 meV per atom in nine of ten, but about one magnetic run in fifty ended in another state."}}, "run_times": {"relaxation_and_ground_state": ["The learned potential PET-MAD, first guess at the structure, which DFT may not use (14 atoms): 14 s on 4 vCPUs (Intel Xeon).", "r²SCAN+rVV10 single point, 7 runs (14 atoms): from 12 s (5×5×5 k-mesh, light settings) to 33 s (5×5×5 k-mesh, spin-polarised, light settings) on 4 vCPUs (AMD EPYC), summing to 2.6 min.", "r²SCAN+rVV10 single point, 10 runs (spin-polarised, light settings): from 8 s (14 atoms, 5×5×5 k-mesh) to 27 s (28 atoms, 54 k-points) on 16 vCPUs (AMD EPYC), summing to 2.6 min.", "r²SCAN+rVV10 relaxation, 2 runs (14 atoms, 5×5×5 k-mesh, spin-polarised, 4 steps): 18 s each on 16 vCPUs (AMD EPYC).", "r²SCAN+rVV10 single point with band energies (14 atoms, 5×5×5 k-mesh, bands at 47 k-points): 16 s on 16 vCPUs (AMD EPYC).", "Together these used 68 vCPU-minutes."]}}